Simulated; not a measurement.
{"formula": "Rb2AgNbSe4", "space_group": "Fddd", "property": "electric field gradients and quadrupole couplings", "method": {"name": "r²SCAN+rVV10", "program": "dft", "known_error": "In our tests on 74 crystals, 83 quadrupole couplings of various elements lay typically 10% from the measured ones, and within 25% four times in five, though small ones can be far off."}, "notes": ["The gradients are for atoms at rest. Vzz is the tensor's principal value of largest size. A coupling is the size of eQVzz/h, for the isotope's tabulated quadrupole moment Q (Stone, IAEA, INDC(NDS)-0833, 2021).", "The remaining notes are on the crystal's structure and ground state.", "r²SCAN+rVV10 puts Cu's and Ag's filled d levels too high, so such a compound's gap is typically 0.6 to 1.1 eV too narrow, and can close."], "structure": {"origin_choice": 2, "cell": {"a": 6.072, "b": 13.82, "c": 24.089}, "sites": [["Rb", "16g", 0.125, 0.125, 0.4435], ["Ag", "8a", 0.125, 0.125, 0.125], ["Nb", "8b", 0.125, 0.125, 0.625], ["Se", "32h", 0.0959, 0.2712, 0.9338]], "relaxed_in": "r²SCAN+rVV10", "starting_structure": "a measured one from the Crystallography Open Database"}, "values": {"sites": {"Rb": {"Vzz_1e21_V_per_m2": 1.33, "asymmetry": 0.09, "isotope": "87Rb", "quadrupole_coupling_size_MHz": 4.29, "highest_NQR_line_MHz": 2.15}, "Ag": {"Vzz_1e21_V_per_m2": -4.5, "asymmetry": 0.21}, "Nb": {"Vzz_1e21_V_per_m2": -1.58, "asymmetry": 0.28, "Vzz_axis": "along b", "isotope": "93Nb", "quadrupole_coupling_size_MHz": 12.2, "highest_NQR_line_MHz": 2.02}, "Se": {"Vzz_1e21_V_per_m2": 9.96, "asymmetry": 0.47}}}, "ground_state": {"method": "r²SCAN+rVV10", "program": "dft", "energy_above_hull_meV_per_atom": 0, "magnetic_order": "none"}, "notes_on_the_results": {"notes": ["By Löwdin's projections, Nb's d orbitals hold 4.05 electrons, and dxy + dx²−y² − (dxz + dyz)/2 − dz² is −0.04, with z along the axis of Vzz. These counts move charge from anions to cations, so they compare only between sites with like neighbours, and to about 0.03 electron. A positive imbalance makes Vzz more positive, but uneven p orbitals, which aren't counted, often outweigh it."]}, "run_times": {"this_property": ["r²SCAN+rVV10 single point with electric field gradients (16 atoms, 80 k-points): 17 s on 16 vCPUs (AMD EPYC).", "r²SCAN+rVV10 single point (16 atoms, 80 k-points): 16 s on 16 vCPUs (AMD EPYC).", "Together these used 8.8 vCPU-minutes."]}}